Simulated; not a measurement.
{"formula": "PbZrO3", "space_group": "Pbam", "property": "a dopant's or impurity's charge states, levels and formation energy", "of": {"defect": "interstitial Au"}, "series": ["Guests between the atoms in PbZrO3 (Pbam)", "Au between the atoms in different crystals"], "results": {"r²SCAN": {"method": {"name": "r²SCAN supercell at one k-point, searched from several starting structures in PBEsol, corrected for its size, and set against HSE06's band edges, with the energies of the states that are stable or nearly so from a larger supercell of 160 atoms", "program": "VASP 6.6.1 for the supercells and the alignment of the band edges, and our DFT code for the host's permittivities, gap in HSE06 and competing phases, with our own scripts for the search, the relaxations and the size correction", "known_error": "As it's run here, against 10 measured levels of interstitials (all in Si or Ge), this method was 0.08 eV off on average, or 7% of the gap (18% at worst), where guessing mid-gap is 27% off. Any that it didn't find in the gap (2) count as at its edge. That passed our mark. As it's run here, against 33 measured levels of 4d and 5d metals on a site (21 in Si or Ge), this method was 0.18 eV off on average, or 14% of the gap (35% at worst), and mostly too high, where guessing mid-gap is 26% off. Any that it didn't find in the gap (5) count as at its edge. That passed our mark. The tests of the method as it's run here weren't blind: the calculation, and our rules for which values count, were refined after results on those cases had been seen, though nothing was fitted to them. Formation energies were checked only for 8 interstitial 3d metals in Si, and were 0.43 eV (16%) from measured ones on average, and mostly too low.", "formation_energies": "They are VASP's, all lowered by 0.04 eV, which is our DFT code's difference from it on single points at a charge of +1, each with its own elements. That is because VASP's PAW files here are lighter. At a charge of +5 the shifted energy still lies about 0.16 eV above our DFT code's."}, "values": {"host_band_gap_in_HSE06_eV": 3.85, "stable_charges": [3, 1, -1], "further_charges_may_be_stable": true, "transition_levels": [{"charges": "+3/+1", "above_valence_band_eV": 1.12, "below_conduction_band_eV": 2.73}, {"charges": "+1/-1", "above_valence_band_eV": 2.69, "below_conduction_band_eV": 1.16}], "formation_energy_with_fermi_level_at_valence_band_top_eV": {"+3": -1.3, "+2": -0.02, "+1": 0.94, "0": 4.12, "-1": 6.33}, "formation_energy_with_fermi_level_in_mid_gap_eV": 2.87, "growth_for_these_energies": {"favours_the_defect": "most", "chemical_potentials_from_elements_at_0_K_eV": {"Au": 0.0}, "in_equilibrium_with": ["elemental Au"]}, "capture_of_a_carrier": {"charge_before": -1, "captures": "hole", "zero_phonon_line_eV": 2.21, "relaxation_energy_eV": 0.77, "mean_phonon_energy_meV": 44, "huang_rhys_factor": 17.7, "classical_barrier_to_nonradiative_capture_eV": 0.67, "emission_peak_if_radiative_eV": 1.44, "emission_width_at_300_K_eV": 0.52}}, "bader_charges": {"method": "Bader's partition of r²SCAN's density in our DFT code, on VASP's structures and spins, in units of e. They are usually much smaller than formal charges.", "by_the_cell's_charge": {"+5": {"guest": 1.01, "nearest_neighbours": [{"element": "O", "count": 4, "mean_charge": -1.14, "in_the_perfect_crystal": -1.35}]}, "+3": {"guest": 0.96, "nearest_neighbours": [{"element": "O", "count": 4, "mean_charge": -1.16, "in_the_perfect_crystal": -1.35}]}, "+1": {"guest": 0.22, "nearest_neighbours": [{"element": "O", "count": 2, "mean_charge": -1.21, "in_the_perfect_crystal": -1.35}]}, "−1": {"guest": -0.59, "nearest_neighbours": [{"element": "Pb", "count": 2, "mean_charge": 1.29, "in_the_perfect_crystal": 1.38}, {"element": "Zr", "count": 4, "mean_charge": 2.62, "in_the_perfect_crystal": 2.67}, {"element": "O", "count": 4, "mean_charge": -1.31, "in_the_perfect_crystal": -1.35}]}, "−5": {"guest": -0.66, "nearest_neighbours": [{"element": "Pb", "count": 2, "mean_charge": 0.44, "in_the_perfect_crystal": 1.37}, {"element": "Zr", "count": 4, "mean_charge": 2.59, "in_the_perfect_crystal": 2.67}, {"element": "O", "count": 4, "mean_charge": -1.33, "in_the_perfect_crystal": -1.35}]}}}, "second_code": {"method": "Our DFT code repeated the stable states in r²SCAN as single points on VASP's structures and spins, with its own PAW files and its own energies of the elements. It then searched each for a lower electronic state, with the spin free and the atoms held. The structures, the band edges, any change in a larger supercell and any hydrogen-like estimate are taken from the first calculation, so those aren't checked.", "levels_above_valence_band": {"(+3/+1)": {"VASP_eV": 1.12, "dft_eV": 1.16, "difference_as_percent_of_the_gap": 1.0}, "(+1/−1)": {"VASP_eV": 2.69, "dft_eV": 2.71, "difference_as_percent_of_the_gap": 0.5}}, "formation_energy_from_the_elements_in_mid_gap": {"VASP_eV": 2.91, "dft_eV": 2.87, "difference_as_percent": -1.4}, "search_by_charge": {"+5": "It found no state more than 0.05 eV lower.", "+3": "It found no state more than 0.05 eV lower.", "+1": "It found no state more than 0.05 eV lower.", "−1": "It found no state more than 0.05 eV lower.", "−5": "It found no state more than 0.05 eV lower."}}, "g0w0": {"method": "Our DFT code ran G₀W₀ from r²SCAN, without spin–orbit coupling, on the host's own cell, with a k-mesh of 3×2×2, and on the defect's closed shells, with the supercell's 80 sites and one k-point. A closed shell's quasiparticle gives the level with the atoms held, and our own code corrects that for the cell's size, taking its charge as a point. VASP's energy of the relaxation that follows is added where an electron leaves, and subtracted where one arrives. A level that takes several electrons at once is the mean of its steps. These levels weren't converged in the cell's size or checked against measurements, and a d or f level can depend strongly on the functional from which G₀W₀ starts.", "host's_gap_eV": 4.21, "levels": {"(+3/+1)": {"r²SCAN's_level_as_percent_of_HSE06's_gap": 29, "G₀W₀'s_level_above_its_valence_band_eV": 1.06, "as_percent_of_its_gap": 25, "steps": [{"from_charge": 3, "to_charge": 2, "G₀W₀'s_level_with_the_atoms_held_eV": 2.83, "r²SCAN's_relaxation_energy_eV": 1.61, "change_in_a_larger_supercell_eV": 0.06}, {"from_charge": 1, "to_charge": 2, "G₀W₀'s_level_with_the_atoms_held_eV": 0.37, "r²SCAN's_relaxation_energy_eV": 0.49}]}, "(+1/−1)": {"r²SCAN's_level_as_percent_of_HSE06's_gap": 70, "G₀W₀'s_level_above_its_valence_band_eV": 2.82, "as_percent_of_its_gap": 67, "steps": [{"from_charge": 1, "to_charge": 0, "G₀W₀'s_level_with_the_atoms_held_eV": 4.46, "r²SCAN's_relaxation_energy_eV": 1.12, "change_in_a_larger_supercell_eV": 0.01}, {"from_charge": -1, "to_charge": 0, "G₀W₀'s_level_with_the_atoms_held_eV": 1.56, "r²SCAN's_relaxation_energy_eV": 0.77, "change_in_a_larger_supercell_eV": -0.04}]}}}}, "HSE06": {"method": {"name": "HSE06 supercell at one k-point, with the atoms relaxed from where r²SCAN left them after a search in PBEsol, and corrected for its size, with r²SCAN's changes of energy in a larger supercell of 160 atoms", "program": "Our DFT code, after the semilocal runs in VASP 6.6.1, with our own scripts for the search, the relaxations and the size correction", "known_error": "As it's run here, against 9 measured levels of interstitials (all in Si or Ge), this method was 0.13 eV off on average, or 12% of the gap (28% at worst), where guessing mid-gap is 26% off. Any that it didn't find in the gap (2) count as at its edge. That missed our pass mark, since it lacked over a fifth of the levels. It gave no value for 1 more. As it's run here, against 33 measured levels of 4d and 5d metals on a site (21 in Si or Ge), this method was 0.12 eV off on average, or 10% of the gap (32% at worst), and mostly too high, where guessing mid-gap is 26% off. Any that it didn't find in the gap (6) count as at its edge. That passed our mark. The tests of the method as it's run here weren't blind: the calculation, and our rules for which values count, were refined after results on those cases had been seen, though nothing was fitted to them."}, "values": {"host_band_gap_eV": 3.93, "stable_charges": null, "transition_levels": [{"charges": "+5/+3", "above_valence_band_eV": null, "below_conduction_band_eV": null}, {"charges": "+3/+1", "above_valence_band_eV": 1.21, "below_conduction_band_eV": 2.72}, {"charges": "+1/-1", "above_valence_band_eV": 2.83, "below_conduction_band_eV": 1.09}]}}, "DD-RSH-CAM": {"method": {"name": "DD-RSH-CAM supercell at one k-point, with the atoms relaxed from where r²SCAN left them after a search in PBEsol, and corrected for its size, with r²SCAN's changes of energy in a larger supercell of 160 atoms", "program": "Our DFT code, after the semilocal runs in VASP 6.6.1, with our own scripts for the search, the relaxations and the size correction", "known_error": "As it's run here, against 9 measured levels of interstitials (all in Si or Ge), this method was 0.23 eV off on average, or 20% of the gap (54% at worst), and mostly too high, where guessing mid-gap is 26% off. Any that it didn't find in the gap (2) count as at its edge. That missed our pass mark, since it lacked over a fifth of the levels. It gave no value for 1 more. As it's run here, against 31 measured levels of 4d and 5d metals on a site (21 in Si or Ge), this method was 0.17 eV off on average, or 13% of the gap (32% at worst), and mostly too high, where guessing mid-gap is 25% off. Any that it didn't find in the gap (6) count as at its edge. That passed our mark. It gave no value for 2 more. The tests of the method as it's run here weren't blind: the calculation, and our rules for which values count, were refined after results on those cases had been seen, though nothing was fitted to them."}, "values": {"stable_charges": null, "transition_levels": null}}}, "agreement": "This defect has no settled list of stable charges in HSE06 or DD-RSH-CAM, so the functionals aren't compared on those, or on whether it has donor or acceptor levels. Of the levels that can be compared, (+3/+1) differs most: r²SCAN and HSE06 put it 29% and 31% of the way up their gaps, and differ by 2% of the gap. Levels that aren't settled in HSE06 and DD-RSH-CAM are left out of this comparison, and may differ more. These results aren't independent: the hybrids start from r²SCAN's structures and spins, or from each other's, and try no other charge, and r²SCAN takes HSE06's band edges.", "formation_energy_from_the_elements_in_mid_gap": {"about": "The guest comes from its element at 0 K, and any atom that it replaces returns to its own, so no compound limits their chemical potentials. The Fermi level is in the middle of HSE06's gap, and each method has its own lowest charge there. The elements have r²SCAN's structures and magnetic orders in each method, but for weak moments and moves worth under 0.05 eV, and any change that r²SCAN found in a larger supercell is added in each. Unless it's noted otherwise, the r²SCAN and rev-vdW-DF2 values are VASP's, shifted by our DFT code's difference from it on single points in r²SCAN. The HSE06 value comes from the same code and supercells as its levels, with no dispersion forces. The rev-vdW-DF2 value comes from single points in VASP on r²SCAN's structures and spins, at each charge within 0.5 eV of the lowest in r²SCAN. HSE06's and rev-vdW-DF2's formation energies haven't been checked against measurements.", "r²SCAN": {"program": "VASP, shifted towards our DFT code", "charge": 1, "energy_eV": 2.87}, "HSE06": {"program": "our DFT code", "charge": 1, "energy_eV": 3.01, "by_charge_with_fermi_level_at_valence_band_top_eV": {"+3": -1.37, "+1": 1.05, "−1": 6.71}}, "rev-vdW-DF2": {"program": "VASP, shifted towards our DFT code", "charge": 1, "energy_eV": 2.85}, "agreement": {"on_the_sign": "they agree", "spread_eV": 0.16, "spread_as_percent_of_the_mean_size": 5}}, "explaining_quantities": {"about": "These are for the first supercell, and the charges that came out stable, except those whose energy is only an estimate. Each functional relaxes from the last one's structure, and stops once it's predicted to gain under 8 meV more (16 in r²SCAN, after its first step), so distances may be a few hundredths of an Å off its own minimum, or still the last one's. One k-point can split bonds that should be equal, by as much as 6% for a soft centre in a narrow gap, and so a splitting of that size doesn't show a real distortion. A guest's move off its site may be false too. Orbitals are Kohn–Sham ones at the supercell's one k-point, which misses the band edges, and count from that functional's own valence-band top with no correction for the cell's charge, so they aren't transition levels. The nearest atoms needn't all be bonded.", "host_band_edges_on_r²SCAN's_structure_with_the_mean_potentials_aligned": {"r²SCAN": {"valence_band_top_eV": 0.0, "conduction_band_bottom_eV": 3.27}, "HSE06": {"valence_band_top_eV": -0.44, "conduction_band_bottom_eV": 3.41}}, "host_static_permittivity_in_r²SCAN_principal_values": [45.6, 101.4, 156.6], "r²SCAN": {"moments_and_shares": "within VASP's atomic spheres", "by_charge": {"+5": {"is_settled": false, "nearest_atoms_Å": {"O": [2.0, 2.02, 2.02, 2.03]}, "largest_move_of_a_host_atom_Å": 0.82, "the_cell's_moment_μB": 0, "highest_filled_orbital": {"eV": -0.26, "percent_on_the_guest": 0}, "lowest_empty_orbital": {"eV": 0.58, "percent_on_the_guest": 10}}, "+3": {"nearest_atoms_Å": {"O": [2.02, 2.01, 2.04, 2.04]}, "largest_move_of_a_host_atom_Å": 0.8, "the_cell's_moment_μB": 0, "highest_filled_orbital": {"eV": 0.08, "percent_on_the_guest": 11}, "lowest_empty_orbital": {"eV": 1.82, "percent_on_the_guest": 46}}, "+1": {"nearest_atoms_Å": {"O": [2.06, 2.06, 2.74, 2.75]}, "largest_move_of_a_host_atom_Å": 0.46, "the_cell's_moment_μB": 0, "highest_filled_orbital": {"eV": 0.42, "percent_on_the_guest": 22}, "lowest_empty_orbital": {"eV": 3.53, "percent_on_the_guest": 27}}, "-1": {"nearest_atoms_Å": {"O": [2.61, 2.63, 2.71, 2.79], "Pb": [2.68, 2.79], "Zr": [2.78, 2.78, 3.06, 3.06]}, "largest_move_of_a_host_atom_Å": 0.71, "the_cell's_moment_μB": 0, "highest_filled_orbital": {"eV": 1.38, "percent_on_the_guest": 24}, "lowest_empty_orbital": {"eV": 3.49, "percent_on_the_guest": 12}}, "-5": {"is_settled": false, "nearest_atoms_Å": {"O": [2.67, 2.68, 2.73, 2.79], "Pb": [2.67, 2.84], "Zr": [2.76, 2.77, 3.19, 3.2]}, "largest_move_of_a_host_atom_Å": 1.14, "the_cell's_moment_μB": 0, "highest_filled_orbital": {"eV": 2.08, "percent_on_the_guest": 11}, "lowest_empty_orbital": {"eV": 3.5, "percent_on_the_guest": 5}}}}, "HSE06": {"moments_and_shares": "Hirshfeld's and Voronoi's, in our DFT code", "by_charge": {"+5": {"is_settled": false, "nearest_atoms_Å": {"O": [1.98, 2.0, 2.0, 2.01]}, "largest_move_of_a_host_atom_Å": 0.88, "the_cell's_moment_μB": 0, "highest_filled_orbital": {"eV": -0.34, "percent_on_the_guest": 0}, "lowest_empty_orbital": {"eV": 1.48, "percent_on_the_guest": 8}}, "+3": {"is_settled": false, "nearest_atoms_Å": {"O": [2.0, 2.01, 2.02, 2.03]}, "largest_move_of_a_host_atom_Å": 0.81, "the_cell's_moment_μB": 0, "highest_filled_orbital": {"eV": 0.12, "percent_on_the_guest": 10}, "lowest_empty_orbital": {"eV": 2.92, "percent_on_the_guest": 38}}, "+1": {"is_settled": false, "nearest_atoms_Å": {"O": [2.05, 2.05, 2.71, 2.73]}, "largest_move_of_a_host_atom_Å": 0.45, "the_cell's_moment_μB": 0, "highest_filled_orbital": {"eV": 0.51, "percent_on_the_guest": 20}, "lowest_empty_orbital": {"eV": 4.3, "percent_on_the_guest": 14}}, "-1": {"is_settled": false, "nearest_atoms_Å": {"O": [2.59, 2.6, 2.7, 2.72], "Pb": [2.69, 2.8], "Zr": [2.78, 2.78, 3.08, 3.08]}, "largest_move_of_a_host_atom_Å": 0.67, "the_cell's_moment_μB": 0, "highest_filled_orbital": {"eV": 1.75, "percent_on_the_guest": 25}, "lowest_empty_orbital": {"eV": 4.18, "percent_on_the_guest": 12}}, "-3": {"is_settled": false, "nearest_atoms_Å": {"Pb": [2.64, 2.65], "O": [2.67, 2.68, 2.7, 2.78], "Zr": [2.88, 2.88, 2.89, 2.89]}, "largest_move_of_a_host_atom_Å": 0.99, "the_cell's_moment_μB": 0, "highest_filled_orbital": {"eV": 2.74, "percent_on_the_guest": 12}, "lowest_empty_orbital": {"eV": 4.02, "percent_on_the_guest": 10}}, "-5": {"is_settled": false, "nearest_atoms_Å": {"Pb": [2.63, 2.83], "O": [2.66, 2.66, 2.68, 2.81], "Zr": [2.76, 2.76, 3.21, 3.22]}, "largest_move_of_a_host_atom_Å": 1.13, "the_cell's_moment_μB": 0, "highest_filled_orbital": {"eV": 2.35, "percent_on_the_guest": 11}, "lowest_empty_orbital": {"eV": 4.16, "percent_on_the_guest": 4}}}}, "DD-RSH-CAM": {"moments_and_shares": "Hirshfeld's and Voronoi's, in our DFT code", "by_charge": {"+5": {"is_settled": false, "nearest_atoms_Å": {"O": [1.97, 1.99, 1.99, 2.0]}, "largest_move_of_a_host_atom_Å": 0.94, "the_cell's_moment_μB": 0, "highest_filled_orbital": {"eV": -0.44, "percent_on_the_guest": 0}, "lowest_empty_orbital": {"eV": 2.0, "percent_on_the_guest": 9}}, "+4": {"is_settled": false, "nearest_atoms_Å": {"O": [1.97, 1.98, 2.0, 2.0]}, "largest_move_of_a_host_atom_Å": 0.92, "the_cell's_moment_μB": 1, "moment_on_the_guest_μB": 0.13, "highest_filled_orbital": {"eV": 0.1, "percent_on_the_guest": 11}, "lowest_empty_orbital": {"eV": 1.57, "percent_on_the_guest": 12}}, "+3": {"is_settled": false, "nearest_atoms_Å": {"O": [1.98, 1.99, 2.01, 2.01]}, "largest_move_of_a_host_atom_Å": 0.83, "the_cell's_moment_μB": 0, "highest_filled_orbital": {"eV": 0.14, "percent_on_the_guest": 11}, "lowest_empty_orbital": {"eV": 3.77, "percent_on_the_guest": 37}}, "+1": {"is_settled": false, "nearest_atoms_Å": {"O": [2.05, 2.05, 2.67, 2.68]}, "largest_move_of_a_host_atom_Å": 0.41, "the_cell's_moment_μB": 0, "highest_filled_orbital": {"eV": 0.59, "percent_on_the_guest": 21}, "lowest_empty_orbital": {"eV": 4.85, "percent_on_the_guest": 11}}, "-1": {"is_settled": false, "nearest_atoms_Å": {"O": [2.54, 2.63, 2.63, 2.73], "Pb": [2.75, 2.84], "Zr": [2.79, 2.79, 3.03, 3.03]}, "largest_move_of_a_host_atom_Å": 0.69, "the_cell's_moment_μB": 0, "highest_filled_orbital": {"eV": 1.93, "percent_on_the_guest": 26}, "lowest_empty_orbital": {"eV": 4.74, "percent_on_the_guest": 7}}, "-3": {"is_settled": false, "nearest_atoms_Å": {"Pb": [2.63, 2.65], "O": [2.67, 2.67, 2.69, 2.77], "Zr": [2.88, 2.89, 2.9, 2.91]}, "largest_move_of_a_host_atom_Å": 0.94, "the_cell's_moment_μB": 0, "highest_filled_orbital": {"eV": 2.95, "percent_on_the_guest": 12}, "lowest_empty_orbital": {"eV": 4.62, "percent_on_the_guest": 10}}, "-5": {"is_settled": false, "nearest_atoms_Å": {"O": [2.58, 2.65, 2.65, 2.87], "Pb": [2.61, 2.84], "Zr": [2.76, 2.76]}, "largest_move_of_a_host_atom_Å": 1.27, "the_cell's_moment_μB": 0, "highest_filled_orbital": {"eV": 2.51, "percent_on_the_guest": 12}, "lowest_empty_orbital": {"eV": 4.66, "percent_on_the_guest": 2}}}}}, "structure": {"host": {"relaxed_in": "r²SCAN", "relaxed_by": "our DFT code", "cell": {"a": 5.916, "b": 11.826, "c": 8.22}, "sites": [["Pb", "4g", 0.2027, 0.1301, 0], ["Pb", "4h", 0.1936, 0.1242, 0.5], ["Zr", "8i", 0.2397, 0.3762, 0.2504], ["O", "4e", 0, 0, 0.2963], ["O", "4f", 0, 0.5, 0.2687], ["O", "4g", 0.1987, 0.9032, 0], ["O", "4h", 0.2235, 0.8446, 0.5], ["O", "8i", 0.0328, 0.2382, 0.2205]], "starting_structure": "a measured one from the Crystallography Open Database"}, "defect_in_r²SCAN": {"supercell_vectors_Å": [[-5.916, 0.0, 8.22], [5.916, 0.0, 8.22], [0.0, 11.826, 0.0]], "the_16_nearest_atoms_from_the_guest_by_charge_Å": {"+5, not settled": [["O", -1.41, 1.42, -0.08], ["O", -1.44, -1.37, 0.37], ["O", 1.43, 1.42, -0.19], ["O", 1.39, -1.48, 0.15], ["Pb", -0.32, -0.26, -2.72], ["Pb", -0.22, 0.11, 2.8], ["Zr", 3.01, -0.02, 0.09], ["Zr", -0.06, -3.11, 0.09], ["Zr", -0.08, 3.11, 0.14], ["Zr", -3.14, -0.02, 0.13], ["O", -0.4, -2.54, -1.98], ["O", -2.63, -0.35, -2.0], ["O", 0.13, 2.64, 2.17], ["O", 3.02, 0.3, 2.14], ["O", -3.11, 0.29, 2.18], ["O", 3.27, -0.39, -1.95]], "+3": [["O", -1.43, -1.4, 0.25], ["O", -1.41, 1.43, -0.14], ["O", 1.44, 1.43, -0.23], ["O", 1.4, -1.48, 0.09], ["Pb", -0.14, -0.12, -2.77], ["Pb", -0.08, 0.11, 2.78], ["Zr", 3.01, -0.02, 0.0], ["Zr", -0.06, 3.11, 0.03], ["Zr", -0.03, -3.11, -0.03], ["Zr", -3.13, -0.03, 0.0], ["O", 0.16, 2.68, 2.07], ["O", -2.74, -0.31, -2.07], ["O", -0.33, -2.77, -2.08], ["O", -3.03, 0.29, 2.04], ["O", 3.04, 0.29, 2.04], ["O", 3.22, -0.35, -2.06]], "+1": [["O", 0.0, -0.01, 2.06], ["O", 0.0, 0.0, -2.06], ["O", 1.86, 2.02, 0.0], ["O", -1.86, -2.02, 0.0], ["Pb", 2.05, -1.85, 0.0], ["Pb", -2.07, 1.84, 0.0], ["Zr", 1.54, 1.54, 2.05], ["Zr", -1.55, -1.54, -2.05], ["Zr", -1.55, -1.54, 2.05], ["Zr", 1.54, 1.54, -2.05], ["O", -2.98, 0.01, 1.69], ["O", -2.99, 0.0, -1.69], ["O", 3.0, 0.01, -1.69], ["O", 3.01, 0.01, 1.69], ["O", 0.18, 3.07, 2.27], ["O", -0.2, -3.09, -2.24]], "-1": [["O", 0.02, -0.32, 2.59], ["O", 0.01, -0.31, -2.61], ["Pb", -2.12, 1.64, -0.01], ["O", 1.92, 1.91, 0.0], ["Zr", 1.42, 1.24, -2.04], ["Zr", 1.42, 1.24, 2.04], ["Pb", 1.94, -2.0, 0.0], ["O", -1.77, -2.16, 0.0], ["Zr", -1.5, -1.65, -2.09], ["Zr", -1.51, -1.65, 2.09], ["O", 2.95, -0.2, 1.68], ["O", 2.95, -0.2, -1.69], ["O", -2.98, -0.18, -1.72], ["O", -2.98, -0.18, 1.72], ["O", 0.11, 2.83, 2.28], ["O", 0.11, 2.83, -2.29]], "-5, not settled": [["O", 0.43, -0.82, 2.51], ["Pb", -2.06, 1.71, 0.0], ["O", 0.41, -0.81, -2.52], ["O", -1.02, -2.53, 0.0], ["Zr", 1.75, 0.81, -1.98], ["Zr", 1.75, 0.81, 1.99], ["O", 2.34, 1.52, 0.0], ["Pb", 2.03, -1.99, 0.01], ["Zr", -1.1, -2.15, -2.08], ["Zr", -1.11, -2.16, 2.09], ["O", 0.5, 2.4, -2.38], ["O", 0.5, 2.4, 2.39], ["O", -2.73, -0.88, 1.93], ["O", -2.73, -0.88, -1.92], ["O", 3.3, -0.72, -1.62], ["O", 3.3, -0.72, 1.62]]}}}, "notes": {"on all the methods": ["The perfect crystal gains by a distortion that a defect or a carrier set off in another calculation, so it is probably unstable at 0 K. These numbers count from the undistorted form, and a state whose cell has taken up that distortion comes out too low.", "Charges from +5 to −5 were calculated, in a supercell of 80 atoms whose images lie 10.1 Å apart. There, at one mean-value k-point, away from Γ, VASP relaxed 272 defect structures with PBEsol, and then, with r²SCAN, the best at each charge that the defect held. A relaxation stops, often at its first step in the second functional, once it is predicted to gain under 4 meV more in the first or 8 meV in the second (16 after its first step), and that gain is counted. One that runs out of steps may have up to 50 meV left. The size correction (after Kumagai and Oba) uses a static permittivity of 46 to 157 by axis. Of the structures in PBEsol, 132 began from random places, at charges of +5, +4, +3, +2, +1, 0, −1, −2, −3, −4 and −5, and 23 of these came to no usable end. Where PBEsol left other forms near the best there, the lowest few were relaxed in r²SCAN too. Last, 14 in PBEsol began from the best structure of a nearby charge. That stage, with its finds carried to nearby charges, lowered the first supercell's own state by 0.26 eV at −5. Since the first supercell's size can decide between close structures, three more of them, at charges of +5, −3 and −5, were relaxed in r²SCAN in a larger one too. No clearly lower state came of that.", "Only its likeliest places and some random ones were calculated, so a lower one may have been missed.", "A guest that takes a host atom's site, and leaves that atom between the others, can count as this defect too, but the search often misses such forms. The values aren't compared with those of the two as separate defects, which may cost less.", "Every value leaves out spin–orbit coupling, which in r²SCAN narrows the host's gap by 0.29 eV (9%). It is strong in the 5d shell of Au, so any level or spin that involves that shell is less sure.", "The host was relaxed with its symmetry kept. On a coarser k-mesh that both codes took, VASP's gap with the supercell's PAW files differs from our DFT code's in HSE06 by +0.016 eV (+0.4%), and in DD-RSH-CAM by +0.048 eV (+1.1%). The conduction-band bottom is set by our DFT code's gap, so depths below it from VASP's cells would change by as much against VASP's own.", "DD-RSH-CAM's share of exact exchange comes from the electronic permittivity in r²SCAN, and wasn't made self-consistent. Fitted to the screening in the random-phase approximation on r²SCAN's bands, its inverse range is 1.36 Å⁻¹.", "The search can still miss a lower structure. In 91 settled defects of a random sample, twelve further random starting structures at each charge that they held lowered the least energy at some Fermi level by over 0.1 eV in 11, in r²SCAN's first supercell. The median of those falls was 0.4 eV (17% of the gap), and the largest 1.9 eV. Counting unstable charges too, 27 of 424 states fell by over 0.1 eV. This record's values include no such further random structures.", "At a charge of −5, the stage with random starts replaced the search's earlier state, for a gain of under 0.5 eV. That earlier state may not have gone on to any larger supercell or hybrid, where it could be the lower. ", "To scale any error here, 0.1 eV is 2.6% of this crystal's gap in HSE06. The tests and other runs of ours that the methods' notes cite mostly used earlier builds of the programs."], "on r²SCAN": ["Aligned by the mean electrostatic potential, HSE06's valence-band top lies 0.45 eV below r²SCAN's, and its conduction-band bottom 0.14 eV above r²SCAN's, whose gap is 3.27 eV with the supercell's settings. Unless it is said below, a deep level stays put while those edges move, so its depth changes by that edge's shift.", "With r²SCAN, VASP also relaxed the states that are stable or nearly so in a larger supercell, of 160 atoms whose images lie 14.4 Å apart, and corrected them likewise. That changed their energies by −0.11 eV at +5, −0.08 eV at +4, −0.08 eV at +3, −0.02 eV at +2, −0.03 eV at +1, −0.01 eV at 0, −0.06 eV at −1, +0.36 eV at −2, +0.30 eV at −3, +0.25 eV at −4 and +0.27 eV at −5. The results include those changes, while the structures and the relaxation that follows a capture are the first cell's. Any other charge takes the change of the nearest one that was repeated. Counting from the valence-band top, the first cell alone gave (+5/+3) at 0.56 eV; (+3/+1) at 1.10 eV; (+1/−1) at 2.71 eV; (−1/−3) at 3.40 eV; (−3/−5) at 3.47 eV. Not all of that is settled.", "The level (+3/+1) takes more than one electron at once (negative U), and there the charge +2 lies 0.16 eV higher. The level (+1/−1) takes more than one electron at once (negative U), and there the charge 0 lies 0.48 eV higher.", "At a charge of +3, it has 4 O at 2.01 to 2.04 Å, and 2 Pb atoms have moved 0.7 to 0.8 Å away from it. At a charge of +1, it has 2 O at 2.06 Å. At a charge of +5, it has 4 O at 2.00 to 2.03 Å, and 2 Pb atoms have moved 0.7 to 0.8 Å away from it. At a charge of −1, it has 4 O at 2.61 to 2.79 Å, 2 Pb at 2.68 to 2.79 Å and 4 Zr at 2.78 to 3.06 Å, and 2 O atoms have moved 0.7 Å away from it. At a charge of −5, it has 2 Pb at 2.67 to 2.84 Å, 4 O at 2.67 to 2.79 Å and 4 Zr at 2.76 to 3.20 Å, and one Pb atom has moved 1.1 Å away from it.", "At a charge of −3 it or the atoms near it can rearrange, but the best such structure that was found misses being stable by 0.13 eV where it comes nearest: it has 2 Pb at 2.63 to 2.66 Å, 4 O at 2.69 to 2.79 Å and 4 Zr at 2.87 Å, and 2 O atoms have moved 1.0 Å away from it.", "At a charge of −1 the defect can capture a hole from the valence-band top, which frees 2.21 eV. The atoms then move, by 4.0 amu^½ Å in mass-weighted distance, and give 0.77 eV to phonons, so the emission peaks at 1.44 eV. Of that relaxation, 0.28 eV is the correction for the cell's size, mostly for the ions' polarisation beyond it. The motion and its forces are only those within the cell. By the forces that set off that motion, the phonons' mean energy is 44 meV, and so the Huang–Rhys factor is 18. That makes the band 0.43 eV wide at half its height in the cold, and 0.52 eV at 300 K. The two states' parabolas cross 0.67 eV up, which is the classical barrier to capture without light. Any error in HSE06's gap passes into these energies. This capture is at the level (0/−1), 2.21 eV above the valence-band top and 1.64 eV below the conduction-band bottom. That isn't among the levels above, since the state at a charge of 0 misses being stable by 0.48 eV where it comes nearest. In that state, with one unpaired electron and 67% of the atoms' spin on one Au and two O, it has 4 O at 2.40 to 2.77 Å, 2 Pb at 2.71 to 2.76 Å and 2 Zr at 2.90 Å. Stiff modes rule the phonons' mean energy, so the Huang–Rhys factor is a lower bound. This isn't the light of a transition within Au's own d or f shells, which wasn't calculated. The hole is taken from its band's edge, though by this method it first traps itself in this crystal, by perhaps 0.29 eV, which would lower the zero-phonon line by as much. In our tests of an earlier version of this method in GaN, emission peaks were 0.15 to 0.9 eV too low, or 4 to 26% of its gap.", "At a charge of −1, −3 and −5 at least one starting structure didn't settle, or moved atoms too far out for this cell, and is left out. Where Au has a partly filled d or f shell, its levels are less sure, since r²SCAN misplaces such a shell. At a charge of +5 the correction for the cell's size is 1.4 eV. It takes the charge as a point, and hasn't been tested here at so high a charge, so what rests on that state is less sure than usual. The search stops at a charge of −5, though the defect may have room for more electrons. So a level may be missing, and the formation energy too high where the Fermi level is high.", "At a charge of +5, but for the move of the valence-band top to HSE06's, holes are bound hardly more deeply than in the perfect crystal, if at all, and may lie on the host. So that charge isn't counted. A charge more negative than −1 would be unusual for this defect, and isn't counted. Its last electrons may be trapped on the host's atoms beside it. Whether a charge more positive than +3 is stable isn't known, since that turns on an energy that this method can't give. Whether a charge more negative than −1 is stable isn't known, since that turns on an energy that this method can't give.", "These numbers aren't settled, and are only for information. With the Fermi level at the valence-band top, the formation energy came out at −2.45 eV at a charge of +5, −1.84 eV at +4, 10.27 eV at −2, 13.48 eV at −3, 17.08 eV at −4 and 20.38 eV at −5. Counted from the valence-band top, the runs put the level (+5/+3) at 0.57 eV and the level (−1/−5) at 3.52 eV.", "With the Fermi level less than 0.43 eV above the valence-band top its energy is below zero, so it would form until it had pushed the Fermi level back.", "In such a compound of Pb, HSE06's gap may be too wide as well as too narrow, and the levels' depths err with it. The edges' error also passes into the formation energies of charged states, and of those with a shallow or localised carrier.", "The chemical potentials rest on energies at 0 K in r²SCAN, by our DFT code, of the elements, the host and any competing phases, each relaxed within its symmetry and searched for lower magnetic states in small cells. Those phases were picked from lists of known and predicted crystals by earlier calculations and learned potentials' estimates, so one may have been missed. Unmeasured cells that seem to be only the host with a little of the guest weren't counted.", "No charge more positive than +5 was calculated, though it may reach one, so a level may be missing, and the formation energy too high.", "Only the nearest neighbours are listed, so longer bonds may be left out."], "on HSE06": ["Our DFT code then relaxed the perfect cell and twelve of the defect's structures in HSE06, on the same lattice. The perfect cell's atoms moved by up to 0.05 Å, which gained 0.08 eV, and the defect's structures were given the same moves beforehand. The valence-band top and the gap of 3.92 eV are HSE06's by our DFT code for the crystal's own cell, whose atoms were relaxed likewise, but on a k-mesh and with its symmetry kept. That widened the gap by 0.07 eV.", "The study in r²SCAN has these doubts. At a charge of +5, but for the move of the valence-band top to HSE06's, holes are bound hardly more deeply than in the perfect crystal, if at all, and may lie on the host. So that charge isn't counted. A charge more negative than −1 would be unusual for this defect, and isn't counted. Its last electrons may be trapped on the host's atoms beside it. Whether a charge more positive than +3 is stable isn't known, since that turns on an energy that this method can't give. Whether a charge more negative than −1 is stable isn't known, since that turns on an energy that this method can't give. The hybrid started only from its structures, so a level beside a charge of +5 and −5 isn't settled here either.", "At each structure's end our DFT code searched for a lower electronic state, with the net spin free. The atoms were held in that search, so it can miss a state that is lower only once they have moved. For the states that count it found none more than 0.03 eV lower.", "With r²SCAN, VASP also relaxed the states that are stable or nearly so in a larger supercell, of 160 atoms whose images lie 14.4 Å apart, and corrected them likewise. That changed their energies by −0.11 eV at +5, −0.08 eV at +4, −0.08 eV at +3, −0.02 eV at +2, −0.03 eV at +1, −0.01 eV at 0, −0.06 eV at −1, +0.36 eV at −2, +0.30 eV at −3, +0.25 eV at −4 and +0.27 eV at −5. HSE06 wasn't run in that cell, and its energies at those charges are given the same changes. Any other charge takes the change of the nearest one that was repeated.", "As the Fermi level rises through the gap, the defect's charge seems to go from +5 to +3, then +1, then −1, then −3, then −5. (+5/+3) isn't settled, and came out 0.50 eV above the valence-band top and 3.42 eV below the conduction-band bottom. It takes more than one electron at once (negative U), and there the charge +4 lies 0.13 eV higher. (+3/+1) lies 1.21 eV above the valence-band top and 2.72 eV below the conduction-band bottom. It takes more than one electron at once (negative U), and there the charge +2 lies 0.33 eV higher. (+1/−1) lies 2.83 eV above the valence-band top and 1.09 eV below the conduction-band bottom. It takes more than one electron at once (negative U), and there the charge 0 lies 0.53 eV higher. (−1/−3) isn't settled, and came out 3.50 eV above the valence-band top and 0.43 eV below the conduction-band bottom. It takes more than one electron at once (negative U), and there the charge −2 lies 0.28 eV higher. (−3/−5) isn't settled, and came out 3.58 eV above the valence-band top and 0.34 eV below the conduction-band bottom. It takes more than one electron at once, but there the charge −4 lies 0.06 eV higher, so near that a negative U isn't shown.", "Counting from the valence-band top, the study from r²SCAN's energies, in HSE06's gap of 3.85 eV on r²SCAN's structure, has (+5/+3) at 0.58 eV; (+3/+1) at 1.12 eV; (+1/−1) at 2.69 eV; (−1/−5) at 3.51 eV. Not all of that study's levels are settled.", "At a charge of +3, it has 4 O at 2.01 Å, and 2 Pb atoms have moved 0.8 Å away from it. At a charge of +5, it has 4 O at 1.98 to 2.01 Å, and 2 Pb atoms have moved 0.7 to 0.9 Å away from it. At a charge of +1, it has 2 O at 2.05 Å. At a charge of −1, it has 4 O at 2.59 to 2.72 Å, 2 Pb at 2.69 to 2.80 Å and 4 Zr at 2.78 to 3.08 Å. At a charge of −3, it has 2 Pb at 2.65 Å, 4 O at 2.67 to 2.78 Å and 4 Zr at 2.89 Å, and 2 O atoms have moved 1.0 Å away from it.", "The defect's own relaxation in HSE06 gained 0.12 eV at +5, 0.06 eV at +4, 0.05 eV at +3, 0.07 eV at +2, 0.04 eV at +1, 0.05 eV at 0, 0.07 eV at −1, 0.10 eV at −2, 0.10 eV at −3, 0.18 eV at −4 and 0.12 eV at −5.", "The following capture's numbers are only for information, and aren't settled, since one of its two states isn't counted as stable. At a charge of +3 the defect can capture an electron from the conduction-band bottom, which frees 2.39 eV. The atoms then rearrange, by 45.1 amu^½ Å in mass-weighted distance, and give 1.53 eV to phonons, so the emission peaks at 0.86 eV. Of that relaxation, 0.28 eV is the correction for the cell's size, mostly for the ions' polarisation beyond it. The motion and its forces are only those within the cell. An atom moves by 1.5 Å or more, even to the nearest copy of the final structure. Any error in HSE06's gap passes into these energies. So this capture's relaxation probably includes a step from one well to another, which one pair of parabolas doesn't describe, and no phonon energy, Huang–Rhys factor, barrier or width is given. This capture is at the level (+3/+2), 1.54 eV above the valence-band top and 2.39 eV below the conduction-band bottom. That isn't among the levels above, since the state at a charge of +2 misses being stable by 0.33 eV where it comes nearest. In that state, with one unpaired electron and 45% of the atoms' spin on one Au and two Pb, it has 2 O at 2.04 Å.", "At a charge of −1, −3 and −5 at least one starting structure didn't settle, or moved atoms too far out for this cell, and is left out. Where Au has a partly filled d or f shell, its levels are less sure, since its starting structures and spins come from semilocal functionals, and a hybrid too can misplace such a shell. At a charge of +5 the correction for the cell's size is 0.1 eV. It takes the charge as a point, and hasn't been tested here at so high a charge, so what rests on that state is less sure than usual. The search stops at a charge of −5, though the defect may have room for more electrons. So a level may be missing where the Fermi level is high.", "In such a compound of Pb, HSE06's gap may be too wide as well as too narrow, and the levels' depths err with it.", "Only the nearest neighbours are listed, so longer bonds may be left out."], "on DD-RSH-CAM": ["Our DFT code then relaxed the perfect cell and twelve of the defect's structures in DD-RSH-CAM, on the same lattice. The perfect cell's atoms moved by up to 0.17 Å, which gained 0.35 eV, and the defect's structures were given the same moves beforehand. The valence-band top and the gap of 4.42 eV are DD-RSH-CAM's by our DFT code for the crystal's own cell, whose atoms were relaxed likewise, but on a k-mesh and with its symmetry kept. That widened the gap by 0.08 eV. DD-RSH-CAM's share of exact exchange falls from 100% at short range to 18% at long range, which is the inverse of the crystal's electronic permittivity, and is half way between at 0.4 Å. Where a band edge is made of d levels whose shell isn't full, DD-RSH-CAM's gap can be far too wide: by 1 to 3 eV in the monoxides from MnO to NiO (Liu et al., 2020, J. Phys.: Condens. Matter 32, 015502). In our tests it is 0.7 eV too wide in TiO₂, whose shell is empty, and in LiCoO₂, whose cobalt has no moment, it is 6.5 eV where HSE06 gives 4.2.", "At each structure's end our DFT code searched for a lower electronic state, with the net spin free. The atoms were held in that search, so it can miss a state that is lower only once they have moved. For the states that count it found none more than 0.03 eV lower.", "With r²SCAN, VASP also relaxed the states that are stable or nearly so in a larger supercell, of 160 atoms whose images lie 14.4 Å apart, and corrected them likewise. That changed their energies by −0.11 eV at +5, −0.08 eV at +4, −0.08 eV at +3, −0.02 eV at +2, −0.03 eV at +1, −0.01 eV at 0, −0.06 eV at −1, +0.36 eV at −2, +0.30 eV at −3, +0.25 eV at −4 and +0.27 eV at −5. DD-RSH-CAM wasn't run in that cell, and its energies at those charges are given the same changes. Any other charge takes the change of the nearest one that was repeated.", "Its levels in DD-RSH-CAM aren't settled, since the perfect crystal itself gains 0.34 eV in that hybrid, on r²SCAN's lattice, by the distortion that the defect sets off.", "Counting from the valence-band top, the study from r²SCAN's energies, in HSE06's gap of 3.9 eV, has (+5/+3) at 0.58 eV; (+3/+1) at 1.12 eV; (+1/−1) at 2.69 eV; (−1/−5) at 3.51 eV. That puts (+5/+3) 3.28 eV, (+3/+1) 2.73 eV, (+1/−1) 1.16 eV and (−1/−5) 0.34 eV below HSE06's conduction-band bottom. Not all of that study's levels are settled.", "These further numbers aren't settled. By DD-RSH-CAM's own states, at +5, +4, +3, +2, +1, 0, −1, −2, −3, −4 and −5, (+5/+4) lies 0.56 eV above the valence-band top, (+4/+3) lies 0.61 eV above the valence-band top, (+3/+1) lies 1.75 eV above the valence-band top, (+1/−1) lies 1.42 eV below the conduction-band bottom, (−1/−3) lies 0.43 eV below the conduction-band bottom and (−3/−5) lies 0.39 eV below the conduction-band bottom."]}, "run_times": ["HSE06 single point, with a search for lower states, in our DFT code (80 atoms): 17 s on one H100.", "HSE06 relaxation, with a search for lower states, in our DFT code (80 atoms): 17 s on one H200.", "HSE06 band edges of the host in our DFT code (40 atoms): 43 s on 16 vCPUs (AMD EPYC).", "HSE06 relaxation of the host's own cell in our DFT code (40 atoms): 519 s on 8 vCPUs (Intel Xeon).", "HSE06 band edges of the host in our DFT code (40 atoms): 272 s on 8 vCPUs (Intel Xeon).", "HSE06 relaxation, with a search for lower states, in our DFT code, 13 runs (80 to 81 atoms): 1,145 to 7,567 s each on 8 vCPUs (AMD EPYC, Intel Xeon).", "DD-RSH-CAM single point, with a search for lower states, in our DFT code (80 atoms): 790 s on 8 vCPUs (AMD EPYC).", "DD-RSH-CAM relaxation, with a search for lower states, in our DFT code, 14 runs (80 to 81 atoms): 965 to 7,970 s each on 8 vCPUs (AMD EPYC, Intel Xeon).", "DD-RSH-CAM band edges of the host in our DFT code (40 atoms): 105 s on 16 vCPUs (AMD EPYC).", "DD-RSH-CAM relaxation of the host's own cell in our DFT code (40 atoms): 431 s on 8 vCPUs (AMD EPYC).", "DD-RSH-CAM band edges of the host in our DFT code (40 atoms): 444 s on 8 vCPUs (Intel Xeon).", "HSE06 single point, with a search for lower states, in our DFT code (81 atoms): 484 s on 8 vCPUs (AMD EPYC).", "HSE06 single point of a reference in our DFT code (1 atoms): 15 s on 8 vCPUs (AMD EPYC).", "r²SCAN single point, with a search for lower states, in our DFT code, 6 runs (80 to 81 atoms): 59 to 234 s each on 8 vCPUs (AMD EPYC, Intel Xeon).", "r²SCAN single point of a reference in our DFT code (1 atoms): 7 s on 8 vCPUs (Intel Xeon).", "G₀W₀ of the host in our DFT code (40 atoms): 79 s on 16 vCPUs (AMD EPYC).", "G₀W₀ of a doped supercell in our DFT code, 6 runs (81 atoms): 105 to 360 s each on 16 vCPUs (AMD EPYC, Intel Xeon)."]}